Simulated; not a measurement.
{"formula": "Na3Tl3PbCl8", "space_group": "R-3m", "property": "orbital make-up of the electronic states", "method": {"name": "r²SCAN+rVV10, with Löwdin's projections of the states", "program": "our DFT code", "known_error": "In our tests on 61 crystals, our DFT code and VASP agreed within 0.05 eV on a centre and 1 point on a share nine times in ten, but another choice of orbitals often changes a share by 10 to 60% of itself, and typically moves a centre by 0.1 eV, or by 0.3 for an early metal's d and 0.7 for a metal's p."}, "notes": ["Our DFT code projects the states on free atoms' orbitals, made orthogonal by Löwdin's method, and our own script averages over energy, so counts and shares are approximate.", "A shell's centre is the mean energy of the middle 80% of its filled states, over all its element's atoms, and its marks are the means around their 10% and 90% points. Its count includes its share of the bonds, so a formally empty shell has one too.", "Energies are from the valence-band top, and states are counted down to −17 eV. A shell may have gaps between its marks, so its centre is a mean and needn't be a level. Weight in a distant band can pull a mark far out, and the centre too.", "The shares of the highest filled and the lowest empty state are means over any states that are degenerate with them. Those within 0.3 eV can differ, since a flatter band nearby can outweigh that state.", "The rest of the states lies in shells that aren't named, such as most elements' outer s, or in no orbital, as between the atoms. Most metals' empty p shells aren't projected on, so their neighbours' counts and shares take in part of that weight.", "These states are calculated without spin–orbit coupling, which would split Pb 6p and Tl 6p.", "The remaining notes are on the crystal's structure and ground state.", "Without spin–orbit coupling, the gap in r²SCAN+rVV10 of a halide of Tl or Pb is typically about 10% too narrow.", "With spin–orbit coupling a gap in r²SCAN+rVV10 is usually too narrow, so it needn't be nearer the real one than the gap without."], "values": {"filled_shells": {"Tl 6s": {"electrons_per_atom": 1.9, "centre_eV": -3.1, "lower_mark_eV": -4.6, "upper_mark_eV": -0.3}, "Tl 6p": {"electrons_per_atom": 0.8, "centre_eV": null, "lower_mark_eV": null, "upper_mark_eV": -1.6}, "Pb 6s": {"electrons_per_atom": 2.0, "centre_eV": -5.78, "lower_mark_eV": -7.2, "upper_mark_eV": -0.1}, "Pb 6p": {"electrons_per_atom": 1.3, "centre_eV": null, "lower_mark_eV": null, "upper_mark_eV": -2.0}, "Cl 3p": {"electrons_per_atom": 5.6, "centre_eV": -1.75, "lower_mark_eV": -3.0, "upper_mark_eV": -0.7}}, "shares_within_0.3_eV_of_the_valence_band_top_percent": {"Cl 3p": 75, "Tl 6s": 13, "Pb 6s": 11, "the rest": 1}, "shares_within_0.3_eV_of_the_conduction_band_bottom_percent": {"Tl 6p": 69, "Cl 3p": 17, "Pb 6p": 4, "Tl 6s": 1, "the rest": 10}, "shares_of_the_highest_filled_state_percent": {"Cl 3p": 74, "Tl 6s": 25, "the rest": 1}, "shares_of_the_lowest_empty_state_percent": {"Tl 6p": 69, "Cl 3p": 17, "Pb 6p": 4, "the rest": 10}}, "structure": {"cell": {"a": 8.19, "c": 21.994}, "sites": [["Na", "9d", 0.5, 0, 0.5], ["Tl", "9e", 0.5, 0, 0], ["Pb", "3b", 0, 0, 0.5], ["Cl", "6c", 0, 0, 0.2365], ["Cl", "18h", 0.1626, 0.8374, 0.0954]], "relaxed_in": "r²SCAN+rVV10", "starting_structure": "a calculated one from the Alexandria database"}, "ground_state": {"method": "r²SCAN+rVV10", "program": "our DFT code", "energy_above_hull_meV_per_atom": 50, "magnetic_order": "none"}, "notes_on_the_results": {"notes": ["Part of Tl 6p lies far down, among the s bands, which pull its lower mark down to −14.0 eV, and can pull its centre too, which comes out at −4.47 eV, so neither is given as a value.", "Part of Pb 6p lies far down, among the s bands, which pull its lower mark down to −14.0 eV, and can pull its centre too, which comes out at −4.10 eV, so neither is given as a value."]}, "run_times": {"this_property": ["Our DFT code, r²SCAN+rVV10 single point with density of states (15 atoms, 4×4×4 k-mesh, 8×8×8 k-mesh for the density of states): 11 s on 16 vCPUs (AMD EPYC)."]}}